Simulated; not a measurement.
{"formula": "TlMnF4·H2O", "space_group": "C2/c", "property": "refractive index and optical absorption", "method": {"name": "r²SCAN+U by independent particles, moved to HSE06's gap, without excitons, local fields, phonons or spin–orbit coupling", "program": "dft", "known_error": "We have no test on magnets, and in our tests on 54 other crystals with direct gaps over 1.2 eV, it missed the refractive index measured below the gap by 3% on average."}, "notes": ["In a magnet one shift for all transitions is crude, and those within an ion's own shell, which colour many such crystals, are missing. If p, d or f levels of Tl form a band edge, spin–orbit coupling mixes them, which can brighten a weak or forbidden transition, though not one that parity forbids, and can shrink the spread between polarisations.", "The onsets share the error of HSE06's gap. In our tests on 44 magnetic insulators of 3d metals, HSE06 missed the measured gap, mostly an edge of absorption, by 0.7 eV on average, and was usually too wide.", "Coordinates of k are in the reciprocal axes of the conventional cell.", "The remaining notes are on the crystal's structure and ground state.", "In our tests on five chlorides and bromides, the gap in r²SCAN with a U was up to 1.5 eV too narrow. We have tested no fluoride, whose gap may be several eV too narrow.", "r²SCAN+U can choose the wrong magnetic order, or give one to a crystal that really has none."], "values": {"refractive_index_at_long_wavelengths": 1.65, "electronic_permittivity": 2.74, "refractive_index_at_589_nm": 1.68, "refractive_index_at_589_nm_by_polarisation": {"nearly perpendicular to the ab plane": 1.64, "at 3° from a": 1.68, "along b": 1.71}, "birefringence_at_long_wavelengths": 0.058, "birefringence_at_589_nm": 0.061, "abbe_number": 40, "onset_of_direct_absorption_at_1_per_μm_eV": 4.57, "onset_above_band_gap_eV": 1.04, "onset_of_direct_absorption_at_10_per_μm_eV": 6.55, "direct_absorption_at_589_nm_per_μm": 0, "efficiency_of_an_ideal_solar_cell_0.5_μm_thick_by_direct_absorption_percent": 0.4}, "structure": {"cell": {"a": 13.626, "b": 6.6, "c": 10.361, "beta": 102.4}, "sites": [["Tl", "8f", 0.0812, 0.2366, 0.4347], ["Mn", "4c", 0.25, 0.25, 0], ["Mn", "4e", 0, 0.744, 0.25], ["O", "8f", 0.2343, 0.3153, 0.2003], ["H", "8f", 0.1794, 0.4103, 0.2006], ["H", "8f", 0.2059, 0.1205, 0.7468], ["F", "8f", 0.0713, 0.4543, 0.6824], ["F", "8f", 0.0746, 0.0586, 0.6873], ["F", "8f", 0.1052, 0.2453, 0.9384], ["F", "8f", 0.2499, 0.4789, 0.4671]], "relaxed_in": "r²SCAN+U (U = 1.7 eV on Mn)", "starting_structure": "a calculated one from the Materials Project"}, "ground_state": {"method": "r²SCAN+U", "program": "dft", "energy_above_hull_meV_per_atom": 0, "magnetic_order": "ferrimagnetic"}, "notes_on_the_results": {"notes": ["Every transition is moved up by 1.64 eV, which makes the least direct gap 3.58 eV, as in HSE06. The band gap in HSE06 is 3.53 eV, and without phonons nothing is absorbed between the two.", "The transition across r²SCAN+U's least direct gap, at a point near k = (0.22, 0, 0.28), is weak: its Kane energy 2|p|²/m is 0.01 eV, as a mean over polarisations. That is summed over the 2 transitions within about 0.03 eV of the lowest. No transition at that point up to 3.0 eV higher has a mean Kane energy of 1 eV.", "Direct absorption that is under 1 per μm, but can still matter in a thick piece, begins at the least direct gap of 3.58 eV.", "Some polarisation reaches 1 per μm at 3.62 eV, and each has done so by 4.70 eV. But they don't all reach it at once until 4.96 eV.", "Up to 11 eV, the mean ε₂, smoothed, has peaks of 0.25 at 5.1 eV, 0.32 at 5.8 eV, 1.5 at 6.9 eV and 4.0 at 8.7 eV.", "The remaining notes are on the crystal's structure and ground state.", "Its opposed Mn moments are equal, as in an antiferromagnet, and it counts as ferrimagnetic only because no symmetry relates their sites."]}, "run_times": {"this_property": ["HSE06 single point with band energies (36 atoms, 24 k-points, bands at 5 k-points, spin-polarised): 1.7 min on 16 vCPUs (AMD EPYC).", "r²SCAN+U single point with independent-particle optics, 2 runs (36 atoms, 108 k-points, spin-polarised): 1.7 min (1 k-point for the optics, 70 empty bands) and 47 min (121 empty bands) on 16 vCPUs (AMD EPYC).", "Together these used 13 vCPU-hours."]}}